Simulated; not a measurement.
{"formula": "Sc4C2SbTe", "space_group": "P-6m2", "property": "electric field gradients and quadrupole couplings", "method": {"name": "r²SCAN", "program": "dft", "known_error": "In our tests on 74 crystals, 83 quadrupole couplings of various elements lay typically 10% from the measured ones, and within 25% four times in five, though small ones can be far off."}, "notes": ["The gradients are for atoms at rest. Vzz is the tensor's principal value of largest size. A coupling is the size of eQVzz/h, for the isotope's tabulated quadrupole moment Q (Stone, IAEA, INDC(NDS)-0833, 2021). A site's number counts its element's sites in the structure's order.", "Spin–orbit coupling is left out, which can move the gradients at and beside Sb and Te. In our tests it moved some heavy elements' by next to nothing, and Bi's in Bi₂Se₃ by over half."], "caution": "Some of these results are doubtful; see the notes after them.", "values": {"sites": {"Sc1": {"Vzz_1e21_V_per_m2": 1.21, "asymmetry": 0.0, "isotope": "45Sc", "quadrupole_coupling_size_MHz": 6.44, "highest_NQR_line_MHz": 1.38}, "Sc2": {"Vzz_1e21_V_per_m2": 0.88, "asymmetry": 0.0, "isotope": "45Sc", "quadrupole_coupling_size_MHz": 4.66, "highest_NQR_line_MHz": 0.998}, "C": {"Vzz_1e21_V_per_m2": 0.33, "asymmetry": 0.0}, "Sb": {"Vzz_1e21_V_per_m2": -33.4, "asymmetry": 0.0, "Vzz_axis": "along c", "isotope": "121Sb", "quadrupole_coupling_size_MHz": 438, "highest_NQR_line_MHz": 131}, "Te": {"Vzz_1e21_V_per_m2": 3.12, "asymmetry": 0.0}}}, "structure": {"cell": {"a": 3.494, "c": 13.709}, "sites": [["Sc", "2g", 0, 0, 0.3412], ["Sc", "2h", "1/3", "2/3", 0.168], ["C", "2i", "2/3", "1/3", 0.2555], ["Sb", "1a", 0, 0, 0], ["Te", "1d", "1/3", "2/3", 0.5]], "relaxed_in": "r²SCAN", "starting_structure": "a calculated one from the Open Quantum Materials Database"}, "ground_state": {"method": "r²SCAN", "program": "dft", "energy_above_hull_meV_per_atom": 15, "magnetic_order": "none"}, "notes_on_the_results": {"notes": ["By Löwdin's projections, Sb's p orbital along the axis of Vzz holds 1.47 electrons, and the two across it 1.13 each on average. These counts move charge from anions to cations, so they compare only between sites with like neighbours, and to about 0.03 electron. In our tests such counts followed large changes of a gradient, but not always those of about 10%.", "At Sc1, Sc2, C and Te, a coarser mesh of k-points may change the gradient by up to a quarter, or by 0.04 × 10²¹ V/m² where it is small."]}, "run_times": {"this_property": ["r²SCAN single point with electric field gradients (8 atoms, 3,174 k-points): 16 s on 16 vCPUs (AMD EPYC).", "r²SCAN single point with electric field gradients (8 atoms, 1,620 k-points): 26 s on 4 vCPUs (AMD EPYC).", "r²SCAN single point (8 atoms, 784 k-points): 26 s on 4 vCPUs (AMD EPYC).", "Together these used 7.7 vCPU-minutes."]}}